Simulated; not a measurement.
{"formula": "TlMo3Se3", "space_group": "P6_3/m", "property": "surface energy and work function", "of": {"face": "(2 1 -3 0)", "termination": "Se, with half a plane of Mo2Se4 at 1.52 Å, Tl at 2.04 Å, 2 Mo at 2.28 Å, Se at 2.99 Å and 2 Mo at 3.80 Å beneath it as cut"}, "method": {"name": "r²SCAN on a slab", "program": "dft", "known_error": "In our r²SCAN tests, work functions were 0.2 eV too low on average and up to 0.7 (37 faces of 16 crystals), and five elements' mean surface energies within 21% of measurement; compounds' are untested."}, "notes": ["The surface stress is rough: in our test on one face of a metal, it went from 0.8 to 1.9 N/m with the mesh and the thickness.", "The cut isn't flat, but goes round some atoms.", "The cut breaks 16.6 Tl–Se (3.47 to 3.52 Å) bonds per nm², for the two new faces together.", "The slab is bare and stoichiometric. A learned potential (PET-OMat) chose its cut and starting positions, from which r²SCAN relaxed it. A reconstruction may have been missed, and no other thickness was tried.", "The values leave out spin–orbit coupling."], "caution": "Some of these results are doubtful; see the notes after them.", "values": {"surface_energy_J_per_m2": 0.17, "work_function_eV": null, "tensile_surface_stress_averaged_over_directions_N_per_m": 0.1, "outer_atoms_move_out_from_slab_middle_A": {"Se": -0.03}}, "structure": {"cell": {"a": 9.14, "c": 4.492}, "sites": [["Tl", "2c", "1/3", "2/3", 0.25], ["Mo", "6h", 0.0313, 0.1799, 0.25], ["Se", "6h", 0.3598, 0.2957, 0.25]], "relaxed_in": "r²SCAN", "starting_structure": "a calculated one from the Materials Project", "slab": {"atoms": 56, "thickness_A": 12.0, "surface_cell": {"a": 4.49, "b": 24.18, "gamma": 90.0}}}, "ground_state": {"method": "r²SCAN", "program": "dft", "energy_above_hull_meV_per_atom": 0, "magnetic_order": "none"}, "notes_on_the_results": {"notes": ["The crystal has next to no gap, but the slab has one of 0.20 eV, and its Fermi level is taken at the middle of that. So its levels are unreliable, and aren't given as values.", "The atoms of so soft a crystal can stay where the learned potential left them, with forces under the limit, so the outer atoms' moves are unsure.", "The remaining notes are on the crystal's structure and ground state.", "The ground state's bands, in r²SCAN, touch or overlap only slightly, and that functional can close a real gap."]}, "run_times": {"this_property": ["The learned potential PET-OMat, first guess at the structure, which DFT may not use (14 atoms): 11 s on 4 vCPUs (AMD EPYC).", "The learned potential PET-OMat, screening and relaxations of candidate slabs, 4 runs: from 58 s (at most 128 atoms, 1 face) to 4.7 min (at most 128 atoms, 13 faces) on 16 vCPUs, summing to 12 min.", "r²SCAN relaxation in a fixed cell, 3 runs (cell with vacuum): from 38 s (28 atoms, 36 k-points, 4 steps) to 2.0 min (56 atoms, 18 k-points, 5 steps) on 16 vCPUs (AMD EPYC), summing to 3.7 min.", "r²SCAN single point, 6 runs: from 32 s (14 atoms, 780 k-points) to 2.5 min (56 atoms, 39 k-points, cell with vacuum) on 16 vCPUs (AMD EPYC), summing to 6.0 min.", "r²SCAN single point with band energies, 3 runs (cell with vacuum): from 66 s (28 atoms, 78 k-points, bands at 21 k-points) to 2.9 min (56 atoms, 39 k-points, bands at 15 k-points) on 16 vCPUs (AMD EPYC), summing to 5.6 min.", "Together these used 7.2 vCPU-hours.", "These runs were for 3 cuts of its faces together."]}}